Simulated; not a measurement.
{"formula": "LiTlSrBr4", "space_group": "P2_1/m", "property": "orbital make-up of the electronic states", "method": {"name": "r²SCAN+rVV10, with Löwdin's projections of the states", "program": "our DFT code", "known_error": "In our tests on 61 crystals, our DFT code and VASP agreed within 0.05 eV on a centre and 1 point on a share nine times in ten, but another choice of orbitals often changes a share by 10 to 60% of itself, and typically moves a centre by 0.1 eV, or by 0.3 for an early metal's d and 0.7 for a metal's p."}, "notes": ["Our DFT code projects the states on free atoms' orbitals, made orthogonal by Löwdin's method, and our own script averages over energy, so counts and shares are approximate.", "A shell's centre is the mean energy of the middle 80% of its filled states, over all its element's atoms, and its marks are the means around their 10% and 90% points. Its count includes its share of the bonds, so a formally empty shell has one too.", "Energies are from the valence-band top, and states are counted down to −17 eV. A shell may have gaps between its marks, so its centre is a mean and needn't be a level. Weight in a distant band can pull a mark far out, and the centre too.", "The shares of the highest filled and the lowest empty state are means over any states that are degenerate with them. Those within 0.3 eV can differ, since a flatter band nearby can outweigh that state.", "The rest of the states lies in shells that aren't named, such as most elements' outer s, or in no orbital, as between the atoms. Most metals' empty p shells aren't projected on, so their neighbours' counts and shares take in part of that weight.", "The empty d shell of Sr is projected on for the shares, and not for the counts.", "The d shell of Sr is wide enough to take in part of the neighbours' states, so its weight in the filled states can be too high.", "These states are calculated without spin–orbit coupling, which would split Br 4p and Tl 6p.", "The remaining notes are on the crystal's structure and ground state.", "Without spin–orbit coupling, the gap in r²SCAN+rVV10 of a halide of Tl or Pb is typically about 10% too narrow.", "With spin–orbit coupling a gap in r²SCAN+rVV10 is usually too narrow, so it needn't be nearer the real one than the gap without."], "structure": {"cell": {"a": 7.087, "b": 7.166, "c": 8.918, "beta": 108.9}, "sites": [["Li", "2e", 0.2226, 0.25, 0.3033], ["Tl", "2e", 0.7454, 0.25, 0.9395], ["Sr", "2e", 0.7703, 0.25, 0.4429], ["Br", "2e", 0.4249, 0.25, 0.1281], ["Br", "2e", 0.4328, 0.25, 0.5858], ["Br", "4f", 0.0158, 0.0066, 0.7296]], "relaxed_in": "r²SCAN+rVV10", "starting_structure": "a calculated one from the Alexandria database"}, "values": {"filled_shells": {"Tl 6s": {"electrons_per_atom": 2.0, "centre_eV": -3.14, "lower_mark_eV": -4.1, "upper_mark_eV": -0.3}, "Tl 6p": {"electrons_per_atom": 0.8, "centre_eV": null, "lower_mark_eV": null, "upper_mark_eV": -1.0}, "Br 4p": {"electrons_per_atom": 5.7, "centre_eV": -1.27, "lower_mark_eV": -2.4, "upper_mark_eV": -0.4}}, "shares_within_0.3_eV_of_the_valence_band_top_percent": {"Br 4p": 85, "Tl 6s": 13, "Sr 4d": 1, "the rest": 1}, "shares_within_0.3_eV_of_the_conduction_band_bottom_percent": {"Tl 6p": 72, "Sr 4d": 9, "Br 4p": 5, "the rest": 14}, "shares_of_the_highest_filled_state_percent": {"Br 4p": 75, "Tl 6s": 23, "Sr 4d": 1, "the rest": 1}, "shares_of_the_lowest_empty_state_percent": {"Tl 6p": 74, "Sr 4d": 8, "Br 4p": 4, "the rest": 13}}, "ground_state": {"method": "r²SCAN+rVV10", "program": "our DFT code", "energy_above_hull_meV_per_atom": 48, "magnetic_order": "none"}, "notes_on_the_results": {"notes": ["Part of Tl 6p lies far down, among the s bands, which pull its lower mark down to −13.5 eV, and can pull its centre too, which comes out at −3.78 eV, so neither is given as a value."]}, "run_times": {"this_property": ["Our DFT code, r²SCAN+rVV10 single point with density of states, 2 runs (14 atoms, 48 k-points, 504-point k-mesh for the density of states): 60 to 77 s each on 16 vCPUs (Intel Xeon).", "Of these, the runs added for the analysis of the shells (methods run: r²SCAN+rVV10) used 21 vCPU-minutes.", "Of these, the runs added for the analysis of the band edges (methods run: r²SCAN+rVV10) used 16 vCPU-minutes.", "A calculation may also rest on runs that weren't added for it."]}}